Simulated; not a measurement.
{"formula": "Zr2O", "space_group": "Pnnm", "property": "electric field gradients and quadrupole couplings", "method": {"name": "r²SCAN", "program": "dft", "known_error": "In our tests on 74 crystals, 83 quadrupole couplings of various elements lay typically 10% from the measured ones, and within 25% four times in five, though small ones can be far off."}, "notes": ["The gradients are for atoms at rest. Vzz is the tensor's principal value of largest size. A coupling is the size of eQVzz/h, for the isotope's tabulated quadrupole moment Q (Stone, IAEA, INDC(NDS)-0833, 2021)."], "caution": "Some of these results are doubtful; see the notes after them.", "values": {"sites": {"Zr": {"Vzz_1e21_V_per_m2": 2.62, "asymmetry": 0.56, "isotope": "91Zr", "quadrupole_coupling_size_MHz": 11.2, "highest_NQR_line_MHz": 3.17}, "O": {"Vzz_1e21_V_per_m2": 1.16, "asymmetry": 0.91, "Vzz_axis": "along c", "isotope": "17O", "quadrupole_coupling_size_MHz": 0.721, "highest_NQR_line_MHz": 0.193}}}, "structure": {"cell": {"a": 5.165, "b": 5.74, "c": 3.214}, "sites": [["Zr", "4g", 0.2411, 0.3377, 0], ["O", "2a", 0, 0, 0]], "relaxed_in": "r²SCAN", "starting_structure": "a calculated one from the Open Quantum Materials Database"}, "ground_state": {"method": "r²SCAN", "program": "dft", "energy_above_hull_meV_per_atom": 24, "magnetic_order": "none"}, "notes_on_the_results": {"notes": ["By Löwdin's projections, O's p orbital along the axis of Vzz holds 1.63 electrons, and the two across it 1.65 each on average. These counts move charge from anions to cations, so they compare only between sites with like neighbours, and to about 0.03 electron. In our tests an imbalance of under 0.2 electron followed the gradient poorly.", "At Zr, a coarser mesh of k-points may change the gradient by up to a quarter, or by 0.04 × 10²¹ V/m² where it is small.", "Where the asymmetry is near 1, Vzz's sign and axis say little.", "The remaining notes are on the crystal's structure and ground state.", "The crystal lies 24 meV per atom above another structure of this formula, one from OQMD in space group P-31m."]}, "run_times": {"this_property": ["r²SCAN single point with electric field gradients (6 atoms, 3,960 k-points): 11 s on 16 vCPUs (AMD EPYC).", "r²SCAN single point with electric field gradients (6 atoms, 1,872 k-points): 18 s on 4 vCPUs (AMD EPYC).", "r²SCAN single point (6 atoms, 924 k-points): 20 s on 4 vCPUs (AMD EPYC).", "Together these used 5.5 vCPU-minutes."]}}